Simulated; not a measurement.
{"material": "amorphous Zr₆₀W₄₀ oxide", "nominal_atomic_percent": {"O": 70.59, "W": 11.76, "Zr": 17.65}, "how_its_cells_were_made": "The learned potential PET-MAD-S 1.6 cooled 6 melts of about 102 atoms (starting temperature 4100 to 4500 K) at 91 to 99 K/ps, with its pressure corrected to DFT's, to 45% of their starting temperature, and then to 300 K in a few ps. VASP, in r²SCAN+rVV10 without spin, then relaxed each glass's atoms and volume at 0 K. Springs kept the hot anions from pairing. So fast a quench leaves more disorder than a real glass has, and the composition may really crystallise or unmix.", "cell": "Number 5 of 6. One cell's values scatter about the glass's.", "atoms_in_the_cell": {"O": 72, "W": 12, "Zr": 18}, "structure": {"method": "A learned potential's quench, last relaxed in r²SCAN+rVV10 by our DFT code.", "cubic_cell_side_angstrom": 11.084, "positions_angstrom": {"O": [[7.29, 0.21, 0.53], [7.31, 0.06, 6.41], [7.39, 0.62, 3.04], [6.15, 7.48, 0.17], [10.65, 9.02, 8.33], [0.57, 4.0, 6.76], [3.18, 5.37, 6.97], [7.89, 6.24, 2.64], [8.28, 2.62, 5.29], [4.0, 3.12, 8.4], [11.04, 8.71, 0.14], [2.97, 9.74, 5.24], [6.14, 1.95, 9.91], [6.97, 5.4, 7.87], [6.58, 3.87, 3.21], [6.21, 2.81, 7.18], [8.46, 6.77, 0.01], [6.89, 7.39, 4.73], [3.61, 6.84, 0.64], [10.31, 0.15, 1.23], [0.54, 3.03, 1.62], [3.85, 0.87, 9.79], [1.85, 5.63, 9.76], [10.3, 5.41, 4.1], [0.55, 11.02, 10.12], [4.76, 2.37, 0.96], [5.4, 4.83, 5.51], [5.57, 1.76, 4.74], [11.02, 10.32, 6.26], [4.5, 0.45, 6.94], [0.23, 5.89, 1.12], [1.5, 0.67, 4.55], [8.01, 4.36, 9.99], [8.41, 9.15, 0.61], [8.75, 8.55, 2.92], [8.91, 1.93, 10.77], [6.21, 8.57, 2.3], [7.7, 7.98, 8.82], [4.83, 10.61, 1.14], [2.76, 3.13, 10.73], [3.52, 9.28, 8.48], [2.62, 9.38, 0.13], [10.81, 2.72, 4.35], [2.98, 2.48, 5.92], [2.65, 4.35, 2.2], [8.11, 5.29, 5.16], [8.76, 8.7, 6.18], [3.63, 7.31, 5.07], [10.38, 6.72, 9.39], [10.35, 1.54, 6.63], [5.31, 4.56, 10.07], [1.58, 6.69, 3.15], [1.2, 9.61, 2.47], [1.54, 7.9, 6.74], [10.75, 2.02, 9.07], [8.99, 10.58, 9.3], [1.82, 0.4, 7.8], [9.81, 0.02, 3.96], [3.63, 8.4, 2.74], [1.68, 0.79, 0.99], [6.46, 10.51, 8.97], [5.09, 10.5, 3.95], [5.42, 8.73, 6.46], [8.18, 1.81, 8.4], [1.93, 4.61, 4.52], [3.63, 1.45, 3.11], [4.88, 6.67, 8.34], [10.16, 6.68, 6.46], [10.62, 3.97, 10.32], [5.25, 6.28, 3.17], [9.31, 4.09, 7.62], [10.93, 8.32, 4.66]], "W": [[7.63, 7.64, 1.48], [3.46, 11.07, 8.31], [1.09, 10.03, 0.7], [6.5, 5.3, 4.16], [7.44, 0.65, 9.91], [0.27, 5.64, 10.41], [6.86, 1.76, 5.94], [4.48, 2.94, 10.16], [10.88, 8.33, 6.59], [2.21, 4.06, 6.14], [10.9, 0.94, 4.99], [9.11, 3.21, 9.16]], "Zr": [[0.6, 4.75, 2.8], [8.72, 10.58, 2.22], [2.7, 2.43, 1.6], [3.7, 7.66, 7.09], [8.94, 7.23, 4.58], [3.39, 6.2, 2.39], [6.89, 6.19, 9.64], [5.17, 8.49, 4.27], [10.79, 0.15, 8.21], [4.51, 8.68, 0.87], [1.86, 8.48, 4.08], [9.38, 8.51, 9.97], [5.54, 0.85, 2.35], [7.15, 9.26, 7.29], [3.62, 0.54, 4.94], [9.77, 4.06, 5.6], [5.18, 4.68, 7.58], [10.96, 1.73, 0.09]]}}, "density": {"method": "The volume that VASP's r²SCAN+rVV10 gave after the learned potential's quench.", "known_error": "It was 4% from the measured density (root mean square) in 45 oxide glasses and dense films.", "g_per_cm3": 6.1}, "thermal_conductivity": {"method": "Calculated by the harmonic theory of Allen and Feldman, in r²SCAN+rVV10 without spin, by our plane-wave PAW DFT code. That relaxed the cell's atoms again at its volume, to 0.003 eV/Å, and found its force constants by perturbation theory, at 500 eV and Γ. They were interpolated to 4×4×4 wavevectors, with the long-ranged forces of the Born charges. A mode's diffusivity sums its couplings to the others by the heat flux, and we gave that sum's delta function a Gaussian's standard deviation of 1.1 meV, which is four spacings of the lower half of the modes. The modes have Bose–Einstein statistics, and the structure is frozen at every temperature. Anharmonicity, the long free paths of sound waves, any electrons' heat and a film's interfaces are left out.", "known_error": "It usually reads low, and it failed its check on films. For about 55 bulk oxide glasses at room temperature, it gave a median 0.8 of the measured value, and 0.65 to 1.1 for eight in ten. About a quarter of those were measured as diffusivities, which we multiplied by our own heat capacities. For 19 oxide and nitride films the median was 0.8 too, but that range was 0.5 to 1.6, and it predicted the changes between one laboratory's films no better than assuming none. In–Zn and In–Ga–Zn oxides read 0.45 to 0.75, and no oxide of Hf or Zr could be checked. Other temperatures are nearly unchecked, and the cold values can be much lower still, as Si₃N₄'s was at 100 K.", "at_300_k_w_per_m_k": 0.799, "along_x_y_and_z_at_300_k_w_per_m_k": [0.828, 0.79, 0.778], "by_temperature_w_per_m_k": {"100 K": 0.408, "150 K": 0.56, "200 K": 0.667, "250 K": 0.743, "300 K": 0.799, "400 K": 0.87, "500 K": 0.91, "600 K": 0.935}}, "dielectric_response": {"method": "Perturbation theory in r²SCAN+rVV10 by our DFT code, on a shifted 2×2×2 mesh, with the ions' part from the harmonic modes at Γ. One soft mode can dominate that part in a cell.", "known_error": "These weren't themselves checked against measurements. In 356 oxide cells both constants were a median 2% above those of a method in VASP, whose static constant erred by about 25% against measured oxides. That one was 1.6 to 1.8 times too high for five of nine films with much La or Zr, and only 0.4 to 0.6 of the four highest measured constants, those of Nb₂O₅, SrTa₂O₆, LaLuO₃ and a bismuth borate.", "electronic_dielectric_constant": 4.44, "static_dielectric_constant": 19.7, "mean_born_charges_e": {"O": -2.33, "W": 5.76, "Zr": 5.47}}, "run_times": ["r²SCAN+rVV10 relaxation, perturbation theory with a field and Allen–Feldman sums in our DFT code (102 atoms): 634 s on 16 vCPUs (AMD EPYC)."]}